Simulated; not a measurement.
{"formula": "Rh2InSn", "space_group": "P4/mmm", "property": "electric field gradients and quadrupole couplings", "method": {"name": "r²SCAN", "program": "dft", "known_error": "In our tests on 74 crystals, 83 quadrupole couplings of various elements lay typically 10% from the measured ones, and within 25% four times in five, though small ones can be far off."}, "notes": ["The gradients are for atoms at rest. Vzz is the tensor's principal value of largest size. A coupling is the size of eQVzz/h, for the isotope's tabulated quadrupole moment Q (Stone, IAEA, INDC(NDS)-0833, 2021).", "Spin–orbit coupling is left out, which can move the gradients at and beside In and Sn. In our tests it moved some heavy elements' by next to nothing, and Bi's in Bi₂Se₃ by over half."], "caution": "Some of these results are doubtful; see the notes after them.", "values": {"sites": {"Rh": {"Vzz_1e21_V_per_m2": -2.26, "asymmetry": 0.48}, "In": {"Vzz_1e21_V_per_m2": -6.4, "asymmetry": 0.0, "Vzz_axis": "along c", "isotope": "115In", "quadrupole_coupling_size_MHz": 119, "highest_NQR_line_MHz": 19.9}, "Sn": {"Vzz_1e21_V_per_m2": -3.5, "asymmetry": 0.0}}}, "structure": {"cell": {"a": 4.373, "c": 3.486}, "sites": [["Rh", "2e", 0, 0.5, 0.5], ["In", "1a", 0, 0, 0], ["Sn", "1c", 0.5, 0.5, 0]], "relaxed_in": "r²SCAN", "starting_structure": "a calculated one from the Alexandria database"}, "ground_state": {"method": "r²SCAN", "program": "dft", "energy_above_hull_meV_per_atom": 83, "magnetic_order": "none"}, "notes_on_the_results": {"notes": ["By Löwdin's projections, In's p orbital along the axis of Vzz holds 0.77 electrons, and the two across it 0.68 each on average. These counts move charge from anions to cations, so they compare only between sites with like neighbours, and to about 0.03 electron. In our tests an imbalance of under 0.2 electron followed the gradient poorly.", "At Rh and Sn, a coarser mesh of k-points may change the gradient by up to a quarter, or by 0.04 × 10²¹ V/m² where it is small."]}, "run_times": {"this_property": ["r²SCAN single point with electric field gradients (4 atoms, 14,904 k-points): 15 s on 16 vCPUs (Intel Xeon).", "r²SCAN single point with electric field gradients (4 atoms, 5,746 k-points): 46 s on 4 vCPUs (Intel Xeon).", "r²SCAN single point (4 atoms, 3,146 k-points): 40 s on 4 vCPUs (Intel Xeon).", "Together these used 9.7 vCPU-minutes."]}}